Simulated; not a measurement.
{"formula": "BaPr2NiO5", "space_group": "Immm", "property": "band gap", "method": {"name": "HSE06, without phonons or spin–orbit coupling", "program": "our DFT code", "known_error": "In our tests on 44 magnetic insulators of 3d metals, HSE06 missed the measured gap, mostly an edge of absorption, by 0.7 eV on average, and was usually too wide."}, "notes": ["Whether the gap is direct is judged in the zone of the magnetic cell, which is twice as large as the crystal's primitive cell and folds its bands.", "Real 4f levels can lie within the gap, and absorb light below it.", "Excitations within a partly filled d shell can absorb light far below this gap.", "The remaining notes are on the crystal's structure and ground state.", "Pr is calculated as trivalent, with its 4f electrons held in the core, so their moment and levels are left out. Its PAW file is pslibrary's, regenerated with an added f projector that was set by agreement with VASP.", "Pr's filled 4f level can really lie above the anions' bands, and narrow the gap greatly. Pr₂O₃'s measured optical gap is 3.9 eV (quoted by Boust et al., arXiv:2110.00400), while in our test HSE06 gave 5.3 with Pr's 4f shell frozen.", "r²SCAN+U can choose the wrong magnetic order, or give one to a crystal that really has none."], "structure": {"cell": {"a": 3.854, "b": 5.985, "c": 11.832}, "sites": [["Ba", "2a", 0, 0, 0], ["Pr", "4j", 0.5, 0, 0.2976], ["Ni", "2c", 0.5, 0.5, 0], ["O", "2d", 0.5, 0, 0.5], ["O", "8l", 0, 0.2418, 0.3571]], "relaxed_in": "r²SCAN+U (U = 2.4 eV on Ni)", "starting_structure": "a measured one from the Crystallography Open Database"}, "values": {"band_gap_eV": 3.49, "gap_type": "indirect", "least_direct_gap_eV": 3.67, "sizes_of_the_largest_moments_within_atomic_spheres_μB": {"Ni": 1.64}}, "ground_state": {"method": "r²SCAN+U", "program": "our DFT code", "energy_above_hull_meV_per_atom": 0, "band_gap_eV": 2.57, "magnetic_order_without_4f_moments": "antiferromagnetic"}, "run_times": {"this_property": ["Our DFT code, HSE06 single point with band energies (18 atoms, 3×3×3 k-mesh, bands at 7 k-points, spin-polarised): 4.3 min on 16 vCPUs (AMD EPYC)."]}}